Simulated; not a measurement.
{"formula": "HfTi2C3", "space_group": "P-3m1", "property": "orbital make-up of the electronic states", "method": {"name": "r²SCAN, with Löwdin's projections of the states", "program": "our DFT code", "known_error": "In our tests on 61 crystals, our DFT code and VASP agreed within 0.05 eV on a centre and 1 point on a share nine times in ten, but another choice of orbitals often changes a share by 10 to 60% of itself, and typically moves a centre by 0.1 eV, or by 0.3 for an early metal's d and 0.7 for a metal's p."}, "notes": ["Our DFT code projects the states on free atoms' orbitals, made orthogonal by Löwdin's method, and our own script averages over energy, so counts and shares are approximate.", "A shell's centre is the mean energy of the middle 80% of its filled states, over all its element's atoms, and its marks are the means around their 10% and 90% points. Its count includes its share of the bonds, so a formally empty shell has one too.", "Energies are from the Fermi level, and states are counted down to −17 eV. A shell may have gaps between its marks, so its centre is a mean and needn't be a level. Weight in a distant band can pull a mark far out, and the centre too.", "Densities of states are of both spins, and are converged to about 5%, except beside narrow peaks and in dips. Those at the Fermi level are averaged over about 0.1 eV, so beside a steep edge they take in its tail.", "The rest of the states lies in shells that aren't named, such as most elements' outer s, or in no orbital, as between the atoms. Most metals' empty p shells aren't projected on, so their neighbours' counts and shares take in part of that weight.", "These states are calculated without spin–orbit coupling, which would split Hf 5d."], "structure": {"cell": {"a": 3.144, "c": 7.669}, "sites": [["Hf", "1a", 0, 0, 0], ["Ti", "2d", "1/3", "2/3", 0.3393], ["C", "1b", 0, 0, 0.5], ["C", "2d", "1/3", "2/3", 0.8221]], "relaxed_in": "r²SCAN", "starting_structure": "a calculated one from the Open Quantum Materials Database"}, "values": {"filled_shells": {"Hf 5d": {"electrons_per_atom": 2.9, "centre_eV": null, "lower_mark_eV": null, "upper_mark_eV": -1.6}, "Ti 3d": {"electrons_per_atom": 2.7, "centre_eV": null, "lower_mark_eV": null, "upper_mark_eV": -1.3}, "C 2p": {"electrons_per_atom": 3.3, "centre_eV": -2.96, "lower_mark_eV": -4.8, "upper_mark_eV": -1.3}}, "states_at_the_fermi_level_per_eV_per_atom": 0.13, "mean_states_per_eV_per_atom_in_ranges_from_the_fermi_level": {"−1.5 to 0 eV": 0.24, "−0.3 to 0 eV": 0.11, "0 to 0.3 eV": 0.13, "0 to 1.5 eV": 0.23}, "shares_at_the_fermi_level_percent": {"C 2p": 55, "Ti 3d": 32, "Hf 5d": 10, "the rest": 3}, "states_at_the_fermi_level_per_eV_per_atom_of_its_element": {"Hf 5d": 0.079, "Ti 3d": 0.13, "C 2p": 0.14}}, "ground_state": {"method": "r²SCAN", "program": "our DFT code", "energy_above_hull_meV_per_atom": 43, "magnetic_order": "none"}, "notes_on_the_results": {"notes": ["Part of Hf 5d lies far down, among the s bands, which pull its lower mark down to −10.6 eV, and can pull its centre too, which comes out at −4.07 eV, so neither is given as a value.", "Part of Ti 3d lies far down, among the s bands, which pull its lower mark down to −8.0 eV, and can pull its centre too, which comes out at −2.98 eV, so neither is given as a value.", "Within 1.5 eV of the Fermi level the density of states, per eV and atom and averaged over about 0.1 eV, is highest (0.43) at the lower end of that range. Within 1.5 eV of the Fermi level it is lowest (0.11) at −0.20 eV."]}, "run_times": {"this_property": ["Our DFT code, r²SCAN single point with density of states (6 atoms, 845 k-points, 5,184-point k-mesh for the density of states): 9 s on 16 vCPUs (AMD EPYC)."]}}